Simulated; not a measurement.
{"formula": "Ba8Bi4H2O", "space_group": "I4/mmm", "property": "lattice thermal conductivity", "of": {"temperature_K": 300}, "method": {"name": "harmonic phonons by finite displacements in r²SCAN+rVV10", "program": "Our DFT code for the forces and phonopy 4.13 for the interpolation, with our own scripts for the force constants and sums", "known_error": "In our tests of r²SCAN, 11 of 136 crystals with a measured structure had an imaginary mode, and in 7 crystals whose lowest mode was at 20i to 73i cm⁻¹, VASP's lay within 9 cm⁻¹ of it."}, "notes": ["Wavevectors q are in the reciprocal axes of the conventional cell.", "The vibrations are calculated without spin–orbit coupling, which can shift them with such heavy atoms.", "The remaining notes are on the crystal's structure and ground state.", "The ground state's two gaps alone don't show whether spin–orbit coupling has inverted the bands.", "Without spin–orbit coupling, the gap in r²SCAN+rVV10 of a compound of Pb, Bi or Po can be far wider than the real one, as it is in PbTe and Bi₂Te₃.", "With spin–orbit coupling a gap in r²SCAN+rVV10 is usually too narrow, unless the bands are inverted, so it needn't be nearer the real one than the gap without."], "values": {"conductivity_W_per_m_K": null}, "structure": {"cell": {"a": 5.225, "c": 38.235}, "sites": [["Ba", "4c", 0, 0.5, 0], ["Ba", "4d", 0, 0.5, 0.25], ["Ba", "4e", 0, 0, 0.084], ["Ba", "4e", 0, 0, 0.3403], ["Bi", "4e", 0, 0, 0.1795], ["Bi", "4e", 0, 0, 0.4328], ["O", "2a", 0, 0, 0], ["H", "4e", 0, 0, 0.271]], "relaxed_in": "r²SCAN+rVV10", "starting_structure": "a calculated one from the Materials Project"}, "ground_state": {"method": "r²SCAN+rVV10", "program": "our DFT code", "energy_above_hull_meV_per_atom": 6, "magnetic_order": "none"}, "notes_on_the_results": {"notes": ["No conductivity was calculated, since the Boltzmann equation needs every phonon to be real.", "There are imaginary modes at 4 of the 4 wavevectors that were calculated. The lowest calculated mode is 87i cm⁻¹ at q = (1/2, 0, 1/2). It has 60% of its kinetic energy on O and 34% on Ba, and moves the atoms mostly along c. O moves furthest. So the crystal would distort at 0 K, unless zero-point motion prevents it. Heat can make such a structure stable, which harmonic phonons can't show."]}, "run_times": {"this_property": ["Our DFT code, r²SCAN+rVV10 single point, 48 runs: from 13 s (15 atoms, 200 k-points) to 3.0 min (30 atoms, 100 k-points) on 16 vCPUs (AMD EPYC), summing to 83 min.", "Our DFT code, r²SCAN DFPT permittivity and Born charges with their ground state (15 atoms, 49 k-points, 200-point k-mesh for the density and further k-points of its own for the field's response): 87 s on 16 vCPUs (AMD EPYC).", "phonopy, phonon spectrum and thermal properties from given force constants (15 atoms): 3 s on 4 vCPUs (AMD EPYC).", "phonopy, phonon density of states from given force constants (15 atoms): 2 s on 4 vCPUs (AMD EPYC).", "Together these used 22 vCPU-hours."]}}